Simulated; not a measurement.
{"formula": "Ag6IrF12", "space_group": "R-3", "property": "lattice thermal conductivity", "of": {"temperature_K": 600}, "method": {"name": "the phonons' Boltzmann equation with three-phonon, four-phonon and isotope scattering but none by electrons or spins, and wave-like tunnelling between branches, on forces from r²SCAN", "program": "The DFT code, phono3py 4.13 and FourPhonon 1.3, with our own scripts for the force constants", "known_error": "In our tests near 300 K, some in PBEsol, crystals that were too anharmonic for this method or had imaginary modes came out at 0.3 to 4 times the measured value."}, "notes": ["The crystal is taken as perfectly ordered, and any mixing of its elements on one kind of site, as in a solid solution, would usually lower the conductivity, and greatly if their masses differ widely.", "An element's sites are numbered in the order in which the structure lists them.", "The supercells' electrons are smeared by 0.2 eV, which weakens any anomaly that comes from the Fermi surface.", "Wavevectors q are in the reciprocal axes of the conventional cell.", "The values leave out spin–orbit coupling.", "The remaining notes are on the crystal's structure and ground state.", "Without a U, r²SCAN can turn an insulating oxide or halide with moments into a metal.", "The magnetic orders were compared without spin–orbit coupling, which is strong on Ir, and can change which is lowest.", "r²SCAN can give a metal moments that are too large, or that the real one lacks, and can choose the wrong order."], "caution": "Some of these results are doubtful; see the notes after them.", "values": {"conductivity_W_per_m_K": null}, "structure": {"cell": {"a": 10.037, "c": 9.741}, "sites": [["Ag", "18f", 0.0386, 0.2497, 0.6487], ["Ir", "3a", 0, 0, 0], ["F", "18f", 0.0197, 0.2273, 0.395], ["F", "18f", 0.0559, 0.1841, 0.8932]], "relaxed_in": "r²SCAN", "starting_structure": "a calculated one from the Open Quantum Materials Database"}, "ground_state": {"method": "r²SCAN", "program": "dft", "energy_above_hull_meV_per_atom": 0, "magnetic_order": "ferromagnetic", "kind_of_order_is_decided_in_this_method": false}, "notes_on_the_results": {"notes": ["The conductivity isn't settled, since in displacements as large as thermal motion's at 600 K the cubic forces are 36.0% of the harmonic ones, and we trust force constants of the lattice at rest only up to 30%. The fitted force constants give no imaginary phonon.", "Its phonons' widths are on average 35.5% of their frequencies, counting none as over 100%, where we trust this perturbation theory only up to 8%. Without four-phonon scattering, whose calculated rates are unsure once they are so high, the mean width would be 18.7%. The solution itself came to 0.60 W/(m K), as a mean over directions. That and the figures below may be far off, and count as no values. In our tests, crystals that were too anharmonic mostly came out at 0.4 to 0.9 times their measured conductivities, but CuI at 4 times. The force constants were fitted to the forces in 74 randomly displaced supercells, without the long-range forces of Born charges, which need a gap.", "By direction, the solution came to 0.66 W/(m K) in the plane of a and b, and 0.47 along c.", "The forces are those of the ferromagnetic state that was calculated, at 0 K. Heat that the spins carry is left out, and so is their scattering of phonons. That scattering would lower the lattice's part, above all where the spins are disordered. In r²SCAN the crystal has no gap, or one of under 0.1 eV. Heat that electrons carry, which is most of a good metal's, is left out, and so is their scattering of phonons. In our test, InAs, InSb and black phosphorus, whose calculated gaps are under 0.1 eV, came within 13% of their measured conductivities. Cu, TiC and θ-TaN came within 15% of the lattice's part in published calculations that have that scattering, but W was 4 times as high. Al was about 2 to 3.5 times as high as published even without it. TiN, HfN, TaC and NbC, which were checked for their high values, were 4 to 9 times as high as published lattice parts.", "The heat capacity is 2.71 MJ/(m³ K). In displacements as large as classical thermal motion's, the cubic forces are 36% of the harmonic ones. The strongest bonds set that figure, which says little of a loosely held atom. Over all the modes, most of which carry little heat, the phonons' widths are on average 35.5% of their frequencies, and would be 18.7% without four-phonon scattering. Four-phonon collisions make 37% of the scattering of those that carry the heat.", "Half of the heat is carried by phonons below 26 cm⁻¹, and nine tenths below 89, in a spectrum that reaches 548 and whose widest gap runs from 378 to 451. Half is carried by free paths of over 2.8 nm, in modes that hold 0.55% of the heat capacity. Half is carried by phonons that are faster than 1.2 km/s, and half by those that live longer than 1.8 ps. These medians follow whichever modes still carry the heat, so more scattering can raise them.", "By frequency, in steps of 25 cm⁻¹ from zero, the shares of the heat are 44, 37, 7, 4, 1, 1, 0, 0 and 1%, with 5% above 225. By branch, counted from the lowest at each wavevector, the first 6 carry 26, 26, 23, 4, 2 and 1%, and the other 51 together 17%.", "These are the 8 modes with the largest shares of the heat on this mesh of 375 wavevectors, each with its number of equivalent wavevectors, its frequency, speed and lifetime, and their joint share: branch 3 at q = (1/5, 0, 0), ×6, 26 cm⁻¹, 3.2 km/s, 1.8 ps, 6.1%; branch 3 at q = (0, 1/5, 1/5), ×6, 33 cm⁻¹, 2.9 km/s, 2.1 ps, 5.0%; branch 1 at q = (1/5, 0, 0), ×6, 8 cm⁻¹, 1.1 km/s, 12 ps, 4.8%; branch 3 at q = (1/5, 0, 1/5), ×6, 32 cm⁻¹, 2.8 km/s, 2.0 ps, 4.5%; branch 3 at q = (0, 0, 1/5), ×2, 23 cm⁻¹, 3.3 km/s, 3.6 ps, 4.0%; branch 2 at q = (1/5, 0, 0), ×6, 10 cm⁻¹, 1.4 km/s, 6.3 ps, 3.8%; branch 2 at q = (1/5, 0, 1/5), ×6, 16 cm⁻¹, 1.6 km/s, 3.6 ps, 2.4%; branch 1 at q = (0, 1/5, 1/5), ×6, 13 cm⁻¹, 1.3 km/s, 4.6 ps, 2.1%. The modes nearest Γ also stand for the longer waves that the mesh misses, so their shares, and those of the lowest frequencies, depend on the mesh. The four-phonon rates are sampled at random, so the lifetime and share of a mode that is scattered mostly that way can be far off.", "It would be 15% higher without four-phonon scattering, the same with one isotope of each element, and the same by relaxation times. Tunnelling between modes gives 78% of it, or 0.47 W/(m K), which is left out of the shares of the heat above. Our own correction for the longest sound waves, which phono3py's mesh samples poorly, gives 4% of the conductivity. In grains of 100 nm, whose walls scatter every phonon, it is 0.59 W/(m K), or 98% as much. That includes 0.47 W/(m K) of tunnelling, which was calculated again with the walls' scattering added to the modes' widths. Of the heat in those grains, tunnelling aside, half is carried below 27 cm⁻¹ and nine tenths below 94, and the lowest three branches carry 74%. With tunnelling, the conductivity within such a grain is 0.66 W/(m K) along a, 0.66 along b and 0.46 along c. Tunnelling isn't calculated again for the mean values without four-phonon scattering and with one isotope of each element, but is held at 0.47 W/(m K).", "By the fitted force constants, the lowest optical mode at Γ is 55 cm⁻¹, moving the atoms mostly perpendicular to c, with 82% of its kinetic energy on Ag and 18% on F (17% on F1); and the lowest mode of the waves that double the cell, at q = (1/2, 0, 1/2), is 27 cm⁻¹, moving the atoms mostly perpendicular to c, with 54% of its kinetic energy on Ag, 24% on Ir and 22% on F (14% on F2). Under 40 cm⁻¹ the fit can be off by tens of cm⁻¹, and can hide a weak instability. A mode can be low because its atoms are heavy, so these shares needn't show which atom is held most loosely.", "At 600 K its phonons are strongly damped. Heat then also shifts their frequencies, which is left out, and can change the value by a third or more.", "A separate calculation of its harmonic spectrum, by frozen waves, found no imaginary mode at its own wavevectors.", "The remaining notes are on the crystal's structure and ground state.", "The magnetic order is undecided, since the lowest states are too close to rank with confidence.", "The Ir ions lie on a symmetry axis and, by a rough count from the net moment, may have their d level partly filled, and no run started from a Jahn–Teller distortion that alternates from ion to ion. So r²SCAN could have missed a gap that needs such a distortion, or an order of the orbitals or charges.", "Spin–orbit coupling takes the ground state's largest spin moment from 0.50 to 0.25 μB."]}, "run_times": {"this_property": ["Drawing of randomly displaced supercells: 2 s on 4 vCPUs (Intel Xeon).", "r²SCAN single point, 52 runs (spin-polarised): from 73 s (57 atoms, 18 k-points) to 15 min (95 atoms, 24 k-points) on 16 vCPUs, summing to 3.4 h.", "r²SCAN single point, 17 runs (spin-polarised): from 5 s (57 atoms, 24 k-points) to 12 s (95 atoms, 36 k-points) on one H100 GPU, summing to 2.1 min.", "r²SCAN single point, 9 runs (57 atoms, spin-polarised): from 2.6 min (18 k-points) to 17 min (24 k-points) on 4 vCPUs, summing to 55 min.", "phono3py and FourPhonon, phonon Boltzmann transport with three-phonon scattering and randomly sampled four-phonon processes, after a fit of force constants to given forces (19 atoms, 375 three-phonon q-points): 3.9 min on 16 vCPUs (AMD EPYC).", "Together these used 59 vCPU-hours and 2.1 min of an H100."]}}